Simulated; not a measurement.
{"formula": "MgTa2O6", "space_group": "P321", "property": "Seebeck coefficient against doping and temperature", "of": {"carriers": "holes"}, "method": {"name": "Boltzmann equation at a constant relaxation time, on r²SCAN's bands with spin–orbit coupling", "program": "The DFT code and BoltzTraP2 26.3.1", "known_error": "In our only tests with gaps over 1 eV in r²SCAN, on three oxides and TiCoSb, whose gaps reach 2.2 eV, it fell short of all 14 measured coefficients, typically by a third."}, "notes": ["BoltzTraP2 interpolated the bands from 68 k-points that symmetry leaves distinct, and misses further points near the edges by about 5 meV.", "Each mass is that of one parabolic band with as many holes and the same conductivity or Seebeck coefficient.", "The values without an axis are for grains of all orientations side by side.", "While one sign of carrier conducts, the coefficient depends on how the relaxation time changes with energy, and not on its length. The second set of values has scattering in proportion to the density of states, which in doped crystals missed measurements by more, nearly always falling short, and sometimes had the wrong sign.", "Doping only moves the Fermi level in the static crystal's bands, which is crude at 10²¹ per cm³. Phonon drag and polarons are left out, and whether the crystal can be so doped or so heated isn't calculated.", "The remaining notes are on the crystal's structure and ground state.", "In a wide-gap oxide of Ti, V, Nb, Ta, Mo or W, the gap in r²SCAN is typically 0 to 15% below the measured edge of absorption, by our tests."], "caution": "Some of these results are doubtful; see the notes after them.", "structure": {"cell": {"a": 8.681, "c": 4.549}, "sites": [["Mg", "1a", 0, 0, 0], ["Mg", "2d", "1/3", "2/3", 0.4937], ["Ta", "3e", 0.636, 0, 0], ["Ta", "3f", 0.301, 0, 0.5], ["O", "6g", 0.1017, 0.5414, 0.7379], ["O", "6g", 0.1095, 0.8793, 0.7647], ["O", "6g", 0.2109, 0.779, 0.2584]], "relaxed_in": "r²SCAN", "starting_structure": "a calculated one from the Alexandria database"}, "values": {"net_doping_per_cm3": [1e+18, 1e+19, 1e+20, 1e+21], "seebeck_coefficient_microvolt_per_K": {"300 K": [775, 577, 382, 199], "600 K": [836, 637, 439, 240], "900 K": [863, 664, 466, 266]}, "seebeck_coefficient_with_scattering_by_density_of_states_microvolt_per_K": {"300 K": [631, 433, 243, 110], "600 K": [770, 572, 375, 190], "900 K": [824, 625, 427, 232]}, "seebeck_coefficient_by_axis_microvolt_per_K": {"a": {"300 K": [694, 497, 304, 136], "600 K": [812, 614, 417, 228], "900 K": [874, 676, 478, 284]}, "c": {"300 K": [808, 610, 412, 215], "600 K": [841, 642, 444, 243], "900 K": [860, 662, 463, 263]}}, "conductivity_over_relaxation_time_1e18_per_ohm_m_s": {"300 K": [0.007, 0.069, 0.69, 6.4], "600 K": [0.005, 0.05, 0.49, 4.7], "900 K": [0.0036, 0.036, 0.36, 3.5]}, "conductivity_over_relaxation_time_by_axis_1e18_per_ohm_m_s": {"a": {"300 K": [0.003, 0.03, 0.29, 1.9], "600 K": [0.0014, 0.014, 0.14, 1.2], "900 K": [0.001, 0.01, 0.1, 0.95]}, "c": {"300 K": [0.015, 0.15, 1.5, 15], "600 K": [0.012, 0.12, 1.2, 12], "900 K": [0.0089, 0.089, 0.89, 8.5]}}, "fermi_level_below_the_valence_band_top_eV": {"300 K": [-0.15, -0.09, -0.03, 0.04], "600 K": [-0.38, -0.26, -0.14, -0.02], "900 K": [-0.63, -0.45, -0.27, -0.09]}, "conductivity_mass_in_electron_masses": {"300 K": [4.1, 4.1, 4.1, 4.4], "600 K": [5.7, 5.7, 5.7, 6.0], "900 K": [7.7, 7.7, 7.8, 8.1]}, "seebeck_mass_in_electron_masses": {"300 K": [8.8, 8.9, 9.0, 9.5], "600 K": [7.1, 7.1, 7.0, 6.7], "900 K": [5.8, 5.8, 5.8, 5.6]}, "highest_power_factor_over_relaxation_time_1e10_W_per_m_K2_s": {"300 K": 25, "600 K": 27, "900 K": 25}, "doping_at_that_power_factor_per_cm3": {"300 K": 1e+21, "600 K": 1e+21, "900 K": 1e+21}, "seebeck_coefficient_at_that_power_factor_microvolt_per_K": {"300 K": 199, "600 K": 240, "900 K": 266}, "gap_of_these_bands_eV": 4.02}, "ground_state": {"method": "r²SCAN", "program": "dft", "energy_above_hull_meV_per_atom": 20, "magnetic_order": "none"}, "notes_on_the_results": {"notes": ["The bands have a gap of 4.02 eV, against a gap of 4.05 eV without spin–orbit coupling.", "Within 0.3 eV of their top, the valence bands have maxima at A (one valley), at M (one valley, 0.04 eV lower), at M (one valley, 0.07 eV lower), at K (2 valleys, 0.07 eV lower) and further off at other points. Valleys with a barrier of under 15 meV between them count as one.", "The highest power factor is sought among the dopings of 10¹⁷ to 10²¹ per cm³ that give the coefficient the carriers' own sign, and leave the Fermi level within 0.5 eV of the gap. At 300, 600 and 900 K it is still rising at one of those limits.", "The remaining notes are on the crystal's structure and ground state.", "The crystal lies 20 meV per atom above another structure of this formula, one built by analogy with a form of CdTa₂O₆, in space group Pbcn.", "Another structure of this formula, a measured one (COD 2002433) in space group P4_2/mnm, lies 14 meV per atom below the crystal."]}, "run_times": {"this_property": ["r²SCAN+SOC single point with band energies, 2 runs (27 atoms, 36 k-points): 51 s (bands at 27 k-points) and 94 s (bands at 73 k-points) on 16 vCPUs (Intel Xeon).", "BoltzTraP2, band interpolation and Boltzmann transport (27 atoms, 48 bands, 68 irreducible k-points): 12 s on 4 vCPUs (Intel Xeon).", "BoltzTraP2, band interpolation and search for valleys (27 atoms, 48 bands, 68 irreducible k-points): 3 s on 4 vCPUs (Intel Xeon).", "Together these used 40 vCPU-minutes."]}}